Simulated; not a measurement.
{"formula": "KNaNp2Br8", "space_group": "P-1", "property": "relaxed structure and formation energy", "method": {"name": "r²SCAN+rVV10", "program": "dft", "known_error": "On compounds of Pa to Cm in our tests, with or without rVV10, it missed over 50 measured formation enthalpies by 0.07 to 0.08 eV per atom and 147 volumes by 2.2% on average."}, "notes": ["The values with spin–orbit coupling rest on a further run, with no atom moved and the spins started along c. All the others leave it out. With Pa to Cm we haven't tested the coupling's effect on the formation energy against measurement, and it can differ much between functionals and between programs.", "The hull is built from a list of measured and predicted phases of these elements, in the same method. Most of those were relaxed by a learned potential and then loosely by DFT, which in a few left the potential's cell as it was.", "In our tests the cohesive energies of Th to Cm missed by up to 1 eV per atom.", "A label such as Br1 counts that element's sites, in the structure's order.", "The formation energy is relative to bcc K, bcc Na, α-Np and solid Br₂.", "Our list of phases has no other structure of this formula, so none was compared.", "A partly filled 5f shell has several states in r²SCAN, and a calculation can end in one that is up to 0.1 eV per atom above the lowest, with another gap and another ranking of the magnetic orders.", "The moments on neptunium are the spins alone, without the orbital moment, which opposes the spin and is usually as large or larger. The real moments on neptunium, and their order, may be quite different, or they may vanish.", "Neptunium has no stable isotope, so this crystal is radioactive.", "With spin–orbit coupling a gap in r²SCAN+rVV10 is usually too narrow, so it needn't be nearer the real one than the gap without.", "r²SCAN+rVV10 can choose the wrong magnetic order, or give one to a crystal that really has none."], "caution": "Some of these results are doubtful; see the notes after them.", "values": {"formation_energy_eV_per_atom": -1.857, "energy_above_hull_meV_per_atom": 88, "cohesive_energy_eV_per_atom": 3.84, "band_gap_eV": 1.71, "gap_is_direct": true, "least_direct_gap_eV": 1.71, "density_g_per_cm3": 4.61, "volume_Å3_per_atom": 35.28, "magnetic_order": "ferromagnetic", "kind_of_order_is_decided_in_this_method": false, "net_moment_μB_per_formula_unit": 8.0, "formation_energy_with_spin_orbit_eV_per_atom": -1.816, "band_gap_with_spin_orbit_eV": 1.6, "dimensions_of_bonding": 3, "is_polar": false, "nearest_neighbours_Å": {"Np–Br": 2.84, "Na–Br": 2.89, "K–Br": 3.15}, "neighbours": {"K": "6 Br (4 at 3.15 and 2 at 3.22 Å) [KBr₆ octahedron, angles 81 to 99°]", "Na": "6 Br (2 at 2.89, 2 at 2.90 and 2 at 3.10 Å) [NaBr₆ octahedron]", "Np": "6 Br (2 at 2.84, 1 at 2.93 and 3 at 2.94 Å) [NpBr₆ octahedron, angles 79 to 98°]", "Br1 and Br2": "1 Np at 2.84 Å, 1 Na at 2.89 to 2.90 Å and 1 K at 3.15 Å", "Br3": "2 Np at 2.93 and 2.94 Å and 1 Na at 3.10 Å", "Br4": "2 Np at 2.94 Å and 1 K at 3.22 Å"}, "lowest_mixture_of_other_formulas": [{"formula": "NpBr3", "space_group": "P6_3/m", "share_of_atoms": 0.5, "formation_energy_eV_per_atom": -1.952, "structure_is_from": "the Materials Project"}, {"formula": "K2NpBr5", "space_group": "Pnma", "share_of_atoms": 0.333, "formation_energy_eV_per_atom": -2.006, "structure_is_by_analogy": true}, {"formula": "NaBr", "space_group": "Fm-3m", "share_of_atoms": 0.167, "formation_energy_eV_per_atom": -1.8, "structure_is_from": "the Materials Project"}], "energy_above_that_mixture_meV_per_atom": 88}, "structure": {"cell": {"a": 6.728, "b": 7.086, "c": 8.892, "alpha": 90.55, "beta": 91.23, "gamma": 92.41}, "sites": [["K", "1a", 0, 0, 0], ["Na", "1b", 0, 0, 0.5], ["Np", "2i", 0.4999, 0.5, 0.2552], ["Br", "2i", 0.2573, 0.1638, 0.2748], ["Br", "2i", 0.2622, 0.1593, 0.7363], ["Br", "2i", 0.2584, 0.6475, 0.4976], ["Br", "2i", 0.2645, 0.6315, 0.9971]], "relaxed_in": "r²SCAN+rVV10", "before_relaxation": {"source": "a calculated one from the Alexandria database", "space_group": "P-1", "cell": {"a": 7.009, "b": 7.338, "c": 8.943, "alpha": 90.62, "beta": 90.86, "gamma": 94.03}, "sites": [["K", "1a", 0, 0, 0], ["Na", "1b", 0, 0, 0.5], ["Np", "2i", 0.4998, 0.4999, 0.2545], ["Br", "2i", 0.2507, 0.1778, 0.2731], ["Br", "2i", 0.2531, 0.1755, 0.7363], ["Br", "2i", 0.2794, 0.6469, 0.499], ["Br", "2i", 0.2848, 0.6379, 0.9987]]}}, "notes_on_the_results": {"notes": ["DFT reaches this structure both by itself and after a learned potential has taken the relaxation's first steps. No distortion of lower symmetry was looked for, except any that an order of spins or orbitals brings, so the crystal may be unstable against one.", "Through its 6 Br, Na shares corners with 8 Np. Through its 6 Br, Np shares edges with 2 Np, and corners with 4 Na. That count leaves out K.", "The magnetic order is undecided, since the lowest states are too close to rank with confidence.", "The gap depends on the order: in r²SCAN+rVV10 and on the same k-points, another state, with opposed spins and no net moment, has a gap that is 0.06 eV wider.", "The band gap is direct, at Γ. Both edges of the gap belong to the majority spin. r²SCAN puts the filled 5f levels of neptunium too high and the empty ones too low, so the real gap may be much wider than r²SCAN's, as it was by 1.5 to 2 eV in our tests of three dioxides."]}, "run_times": {"relaxation_and_ground_state": ["The learned potential PET-OMat, first guess at the structure, which DFT may not use (12 atoms): 11 s on 4 vCPUs (AMD EPYC).", "r²SCAN+rVV10 single point, 16 runs (spin-polarised): from 2.2 min to 4.8 min (both of those: 24 atoms, 8 k-points, light settings) on 16 vCPUs (Intel Xeon), summing to 52 min.", "r²SCAN+rVV10 single point, 7 runs (12 atoms, spin-polarised, light settings): from 4.4 min (16 k-points) to 6.1 min (18 k-points) on 4 vCPUs (Intel Xeon), summing to 38 min.", "r²SCAN+rVV10 relaxation, with its SCF unconverged, 3 runs (spin-polarised): from 2.1 min (12 atoms, 18 k-points) to 6.5 min (24 atoms, 60 k-points) on 16 vCPUs (Intel Xeon), summing to 11 min.", "r²SCAN+rVV10 relaxation, 6 runs (spin-polarised): from 8.2 min (12 atoms, 96 k-points, 2 steps) to 21 min (12 atoms, 24 k-points, 13 steps) on 16 vCPUs (Intel Xeon), summing to 69 min.", "r²SCAN+rVV10 relaxation (24 atoms, 60 k-points, spin-polarised, 2 steps): 7.5 min on 32 vCPUs (Intel Xeon).", "r²SCAN+rVV10 single point with band energies, 3 runs (12 atoms, spin-polarised): from 3.5 min (18 k-points, bands at 17 k-points) to 13 min (120 k-points, bands at 7 k-points) on 16 vCPUs (Intel Xeon), summing to 24 min.", "r²SCAN+rVV10+SOC single point with band energies, 2 runs (12 atoms, 18 k-points): 6.0 min (bands at 17 k-points) and 17 min (with a search for the band edges over many further k-points) on 16 vCPUs (Intel Xeon).", "Together these used 55 vCPU-hours."]}}